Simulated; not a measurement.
{"formula": "AgCu2SnF8", "space_group": "C2/m", "property": "relaxed structure and formation energy", "method": {"name": "r²SCAN", "program": "dft", "known_error": "On oxides and halides in our tests, it missed measured formation enthalpies by 0.07 eV per atom and volumes by 1% on average. Its competing phases and elements may have used any of our builds. Put on one zero, their energies agreed within 0.13 meV per atom in nine of ten, but about one magnetic run in fifty ended in another state."}, "notes": ["A learned potential took the relaxation's first steps, and DFT finished it. No distortion of lower symmetry was looked for, except any that an order of spins or orbitals brings, so the crystal may be unstable against one.", "The values with spin–orbit coupling rest on a further run, with no atom moved and the spins started along c. All the others leave it out.", "The hull is built from a list of measured and predicted phases of these elements, in the same method. Most of those were relaxed by a learned potential and then loosely by DFT, which in a few left the potential's cell as it was.", "In our tests the cohesive energies of 22 transition metals missed by 0.4 eV per atom on average, and a compound carries its elements' errors in proportion.", "The states at the Fermi level are averaged over about 0.1 eV.", "A label such as F1 counts that element's sites, in the structure's order.", "The formation energy is relative to fcc Ag, fcc Cu, grey Sn and F₂ molecules.", "Our list of phases has no other structure of this formula, so none was compared.", "Without a U, r²SCAN can turn an insulating oxide or halide with moments into a metal.", "r²SCAN can give a metal moments that are too large, or that the real one lacks, and can choose the wrong order."], "structure": {"cell": {"a": 7.096, "b": 6.8, "c": 7.127, "beta": 100.57}, "sites": [["Ag", "2a", 0, 0, 0], ["Cu", "4i", 0.4779, 0, 0.7753], ["Sn", "2c", 0, 0, 0.5], ["F", "4i", 0.2853, 0, 0.5341], ["F", "4i", 0.3205, 0, 0.005], ["F", "8j", 0.0176, 0.2029, 0.7016]], "relaxed_in": "r²SCAN", "before_relaxation": {"source": "a calculated one from the Alexandria database", "space_group": "C2/m", "cell": {"a": 7.213, "b": 7.006, "c": 7.189, "beta": 99.12}, "sites": [["Ag", "2a", 0, 0, 0], ["Cu", "4i", 0.4746, 0, 0.7756], ["Sn", "2c", 0, 0, 0.5], ["F", "4i", 0.2852, 0, 0.5403], ["F", "4i", 0.3221, 0, 0.014], ["F", "8j", 0.0076, 0.2002, 0.7021]]}}, "values": {"formation_energy_eV_per_atom": -1.951, "energy_above_hull_meV_per_atom": 91, "cohesive_energy_eV_per_atom": 3.7, "band_gap_eV": 0.0, "states_at_fermi_level_per_eV_per_atom": 0.51, "unenhanced_sommerfeld_coefficient_mJ_per_K2_per_mol_of_atoms": 1.19, "density_g_per_cm3": 4.97, "volume_Å3_per_atom": 14.09, "magnetic_order": "ferromagnetic", "kind_of_order_is_decided_in_this_method": true, "net_moment_μB_per_formula_unit": 1.0, "formation_energy_with_spin_orbit_eV_per_atom": -1.948, "band_gap_with_spin_orbit_eV": 0.0, "states_at_fermi_level_with_spin_orbit_per_eV_per_atom": 0.51, "dimensions_of_bonding": 3, "is_polar": false, "nearest_neighbours_Å": {"Cu–F": 1.92, "Sn–F": 1.98, "Ag–F": 2.27}, "neighbours": {"Ag": "6 F (2 at 2.27 and 4 at 2.56 Å, the nearest two 180° apart)", "Cu": "5 F at 1.92 to 2.14 Å", "Sn": "6 F (4 at 1.98 and 2 at 1.99 Å) [SnF₆ octahedron]", "F1": "1 Cu at 1.99 Å and 1 Sn at 1.99 Å (Cu–F–Sn 129°)", "F2": "2 Cu at 1.92 and 2.14 Å and 1 Ag at 2.27 Å", "F3": "1 Sn at 1.98 Å, 1 Cu at 2.12 Å (Sn–F–Cu 148°) and 1 Ag at 2.56 Å"}, "shortest_distances_of_other_pairs_Å": {"Cu–Cu": 3.16, "Ag–Sn": 3.56, "Cu–Sn": 3.59, "Ag–Cu": 3.75}, "lowest_mixture_of_other_formulas": [{"formula": "CuSnF6", "space_group": "P-1", "share_of_atoms": 0.667, "formation_energy_eV_per_atom": -2.376, "structure_is_from": "the Materials Project"}, {"formula": "CuF2", "space_group": "P2_1/c", "share_of_atoms": 0.25, "formation_energy_eV_per_atom": -1.833, "structure_is_from": "the Materials Project"}, {"formula": "Ag", "share_of_atoms": 0.083}], "energy_above_that_mixture_meV_per_atom": 91}, "notes_on_the_results": {"notes": ["Through its 6 F, Ag shares edges with 2 Sn, and corners with 8 Cu. Through its 5 F, Cu shares an edge with 1 Cu, and corners with 4 Ag and 3 Sn. Through its 6 F, Sn shares edges with 2 Ag, and corners with 6 Cu.", "Its Fermi level lies about 0.3 eV above a gap of about 0.6 eV, with 1 electron between them for every 12 atoms."]}, "run_times": {"relaxation_and_ground_state": ["The learned potential PET-MAD, first guess at the structure, which DFT may not use (12 atoms): 20 s on 4 vCPUs (AMD EPYC).", "r²SCAN single point, 2 runs (12 atoms): 12 s (192 k-points, light settings) and 16 s (64 k-points, spin-polarised) on 4 vCPUs (AMD EPYC).", "r²SCAN single point, 20 runs (spin-polarised): from 8 s (12 atoms, 192 k-points, light settings) to 54 s (24 atoms, 300 k-points) on 16 vCPUs (AMD EPYC), summing to 6.0 min.", "r²SCAN relaxation (12 atoms, 256 k-points, spin-polarised, 7 steps): 23 s on 16 vCPUs (AMD EPYC).", "r²SCAN single point with band energies, 2 runs (12 atoms, 600 k-points, spin-polarised): 24 s (bands at 43 k-points) and 35 s (bands at 352 k-points) on 16 vCPUs (AMD EPYC).", "r²SCAN single point with density of states (12 atoms, 128 k-points, 1,024-point k-mesh for the density of states, spin-polarised): 20 s on 16 vCPUs (AMD EPYC).", "r²SCAN+SOC single point with density of states (12 atoms, 128 k-points, 1,024-point k-mesh for the density of states): 3.5 min on 16 vCPUs (AMD EPYC).", "Together these used 3.0 vCPU-hours."]}}